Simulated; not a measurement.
{"formula": "Fr2Zn5(HPO4)6·4H2O", "space_group": "P-1", "property": "point defect", "of": {"defect": "Zn vacancy", "site": ["Zn", "2i", 0.4302, 0.3315, 0.5724]}, "method": {"name": "r²SCAN supercell at one k-point, searched from several starting structures in PBEsol, corrected for its size, and set against HSE06's band edges", "program": "VASP 6.6.1, with our DFT code for the band edges and the permittivity, and pydefect 0.10.1 for the correction", "known_error": "This sort of defect wasn't checked systematically, but donors' levels deeper than 0.1 eV were 0.4 eV from measured ones on average, and anion vacancies' 0.6 eV; formation energies were 0.5 eV off for Schottky and Frenkel pairs, nearly all in halides, and a like calculation of neutral oxygen vacancies was 0.8 eV off."}, "notes": ["Only the nearest neighbours are listed, so longer bonds may be left out.", "The remaining notes are on the crystal's structure and ground state.", "Nearly all the compounds of Fr from which the hull is built are copies of like elements' compounds, so a missing competing phase is likelier than usual.", "The gap in r²SCAN is typically 20 to 30% too narrow, by our tests."], "caution": "Some of these results are doubtful; see the notes after them.", "structure": {"cell": {"a": 8.442, "b": 9.815, "c": 9.904, "alpha": 111.45, "beta": 111.63, "gamma": 97.57}, "sites": [["Fr", "2i", 0.4793, 0.9976, 0.7698], ["Zn", "1a", 0, 0, 0], ["Zn", "2i", 0.053, 0.6635, 0.2243], ["Zn", "2i", 0.4302, 0.3315, 0.5724], ["H", "2i", 0.0367, 0.8825, 0.5254], ["H", "2i", 0.0964, 0.8415, 0.7813], ["H", "2i", 0.1273, 0.7576, 0.8904], ["H", "2i", 0.1265, 0.549, 0.6431], ["H", "2i", 0.2048, 0.2657, 0.0484], ["H", "2i", 0.2388, 0.2679, 0.2149], ["H", "2i", 0.4174, 0.5598, 0.8979], ["P", "2i", 0.1318, 0.014, 0.3657], ["P", "2i", 0.2268, 0.5461, 0.4627], ["P", "2i", 0.3115, 0.5574, 0.0704], ["O", "2i", 0.0182, 0.9049, 0.6255], ["O", "2i", 0.0458, 0.5247, 0.3262], ["O", "2i", 0.0841, 0.8666, 0.3846], ["O", "2i", 0.1239, 0.9771, 0.2015], ["O", "2i", 0.1433, 0.8585, 0.8942], ["O", "2i", 0.1783, 0.3952, 0.9603], ["O", "2i", 0.219, 0.201, 0.1052], ["O", "2i", 0.218, 0.6107, 0.6305], ["O", "2i", 0.2355, 0.6753, 0.1522], ["O", "2i", 0.2622, 0.3909, 0.4252], ["O", "2i", 0.3127, 0.1199, 0.5085], ["O", "2i", 0.3666, 0.6234, 0.9648], ["O", "2i", 0.3748, 0.6718, 0.4867], ["O", "2i", 0.4799, 0.5474, 0.1944]], "relaxed_in": "r²SCAN", "starting_structure": "a guess, made by putting other elements into another crystal's structure, with its cell estimated from like compounds, by learned potentials and a fit to DFT's volumes"}, "values": {"stable_charges": null, "transition_levels": null, "formation_energy_with_fermi_level_at_valence_band_top_eV": null, "formation_energy_with_fermi_level_in_mid_gap_eV": null}, "ground_state": {"method": "r²SCAN", "program": "our DFT code", "energy_above_hull_meV_per_atom": 0, "magnetic_order": "none"}, "notes_on_the_results": {"notes": ["Charges from +4 to −2 were calculated, in a supercell of 110 atoms whose images lie 10.4 Å apart. There, at one mean-value k-point, away from Γ, VASP relaxed 56 defect structures with PBEsol, and then, with r²SCAN, the best at each charge that the defect held. A relaxation stops, often at its first step in the second functional, once it is predicted to gain under 4 meV more in the first or 8 meV in the second, and that gain is counted. One that runs out of steps may have up to 50 meV left. The size correction (after Kumagai and Oba) uses a static permittivity of 5.3 to 7.6 by axis. Of three sites it is on the one that is lowest at a charge of −2, by 0.03 and 0.92 eV in PBEsol. Its other charges were started only there, and on another site its levels may differ.", "The band edges are HSE06's, by our DFT code, 6.3 eV apart. Aligned by the mean electrostatic potential, HSE06's valence-band top lies 0.91 eV below r²SCAN's, and its conduction-band bottom 0.38 eV above r²SCAN's, whose gap is 4.98 eV with the supercell's settings. These values leave out spin–orbit coupling, which hardly changes the ground state's gap. Unless it is said below, a deep level stays put while those edges move, so its depth changes by that edge's shift.", "The defect's levels aren't settled, since at a charge of +1 the whole cell rearranged.", "The study goes on without counting those runs of the defect, so none of the numbers below is settled. The perfect crystal itself may gain by the distortion that one of the defect's states sets off. As the Fermi level rises through the gap, the defect's charge goes from +2 to −1, then −2. (+2/−1) isn't settled: at a charge of +1, a state that holds its electron may be missing. Whatever that state's energy, the charges +2 and 0 cross 0.81 eV above the valence-band top and 5.47 eV below the conduction-band bottom. (−1/−2) lies 2.93 eV above the valence-band top and 3.35 eV below the conduction-band bottom: its hole traps itself on a single O (one with 2 Fr and 1 P neighbours). That comes from the closed shell's own orbital, counted from the band edge, which avoids the self-interaction that spreads such a carrier. This level moves with that edge, so HSE06's shift is no part of its depth.", "At a charge of −2, one O atom nearby moves 1.0 Å away from the site, and then has 1 P at 1.52 Å and 1 Zn at 1.95 Å, while one other O atom moves 1.0 Å away from the site. At a charge of +2, one O atom nearby moves 2.8 Å, into the empty site, and then has 2 O at 1.40 to 1.55 Å. At a charge of −1 the defect has the trapped hole. 75% of its orbital is on one O, with 18% on another O nearby. The first O's bond to P, of 1.48 Å, lengthens by 0.08 Å, and its 2 bonds to Fr, of 2.97 to 3.10 Å, lengthen by between 0.22 and 0.57 Å. The O moves 0.33 Å relative to those neighbours.", "Formation energy, not settled: 1.96 eV with the Fermi level in mid-gap (3.10 eV at the valence-band top and −4.32 eV at the conduction-band bottom), under the conditions of growth that favour the defect most, with a chemical potential, counted from the element at 0 K, of −2.69 eV for Zn, in equilibrium with O₂ gas at 1000 K and 1 bar, solid FrZn₂HP₂O₈ (structure by analogy), solid ZnHPO₄·H₂O from the Materials Project and solid FrH₅P₂O₈ (structure by analogy). Under the conditions that favour it least, it costs 0.70 eV more. Where the energy is below zero, the defect would form until it had moved the Fermi level.", "At a charge of −1 the defect can capture an electron from the conduction-band bottom, which frees 3.35 eV. Its luminescence isn't settled, since its levels aren't, so these numbers are only for information. The atoms then move, by 7.5 amu^½ Å in mass-weighted distance, and give 1.60 eV to phonons, so the emission peaks at 1.75 eV. Of that relaxation, 0.44 eV is the correction for the cell's size, mostly for the ions' polarisation beyond it. The motion and its forces are only those within the cell. By the forces that set off that motion, the phonons' mean energy is 104 meV, and so the Huang–Rhys factor is 15. That makes the band 0.96 eV wide at half its height in the cold, and 0.98 eV at 300 K. The two states' parabolas cross 0.48 eV up, which is the classical barrier to capture without light. Any error in HSE06's gap passes into these energies.", "At a charge of +4, +2 and +1 at least one starting structure didn't settle, or rearranged the whole cell, and is left out. At a charge of 0 or above, the vacancy's holes can bond the anions around it in many ways. So further starting structures brought those anions together, or moved one towards the empty site. The most promising new structures, if any, were also relaxed in r²SCAN, and count where it finds them clearly lower. A still lower one isn't ruled out.", "These further numbers aren't settled. A state at a charge of +1 isn't counted, since the whole cell rearranged. A state at a charge of +3 isn't counted, since this method can't put a further, loosely held hole on the same footing as the trapped first one. If they are counted, then by r²SCAN's own states, at +4, +3, +2, +1, 0, −1 and −2, without the trapped one, (+2/+1) lies 0.03 eV inside the valence band, (+3/+1) lies 0.30 eV above the valence-band top and (+1/−1) lies 1.65 eV above the valence-band top."]}, "run_times": {"this_property": ["Our DFT code, r²SCAN single point (55 atoms, 18 k-points): 14 s on 16 vCPUs (AMD EPYC).", "Our DFT code, HSE06 single point with band energies (55 atoms, 8 k-points, bands at 2 k-points): 9.6 min on 32 vCPUs (Intel Xeon).", "Our DFT code, r²SCAN single point with band energies (55 atoms, 36 k-points, bands at 4 k-points): 40 s on 16 vCPUs (AMD EPYC).", "Our DFT code, r²SCAN DFPT Γ-point phonons, permittivity and Born charges with their ground state (55 atoms, 18 k-points): 74 min on 16 vCPUs (AMD EPYC).", "pydefect, finite-size charge corrections, 59 runs: 2 to 5 s each on 4 vCPUs, summing to 2.4 min.", "Its runs, timed or not, include those on the perfect crystal, and any on an element, but not those behind its hull of competing phases."]}}